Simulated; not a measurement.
{"formula": "AgAlTeS", "space_group": "Cc", "property": "refractive index and optical absorption", "method": {"name": "r²SCAN+rVV10 by independent particles, moved to HSE06's gap, without excitons, local fields, phonons or spin–orbit coupling", "program": "dft", "known_error": "In our tests on 54 crystals with direct gaps over 1.2 eV, it missed the refractive index measured below the gap by 3% on average, while Abbe numbers were about a quarter too high, and absorption near the edge was often only half the measured."}, "notes": ["If p, d or f levels of Te form a band edge, spin–orbit coupling mixes them, which can shrink the spread between polarisations.", "The onsets share the error of HSE06's gap. In our tests on 80 compounds of Cu or Ag, HSE06 missed the measured gap by 0.35 eV on average, and was usually too narrow.", "The remaining notes are on the crystal's structure and ground state.", "r²SCAN+rVV10 puts Cu's and Ag's filled d levels too high, so such a compound's gap is typically 0.6 to 1.1 eV too narrow, and can close."], "caution": "Some of these results are doubtful; see the notes after them.", "structure": {"cell": {"a": 8.503, "b": 8.535, "c": 6.848, "beta": 125.71}, "sites": [["Ag", "4a", 0, 0.1505, 0], ["Al", "4a", 0.0387, 0.3913, 0.498], ["Te", "4a", 0.1625, 0.1333, 0.746], ["S", "4a", 0.1348, 0.3997, 0.2505]], "relaxed_in": "r²SCAN+rVV10", "starting_structure": "a calculated one from the Open Quantum Materials Database"}, "values": {"refractive_index_at_long_wavelengths": 2.54, "electronic_permittivity": 6.44, "refractive_index_at_589_nm": 2.73, "refractive_index_at_589_nm_by_polarisation": {"along c": 2.66, "along b": 2.75, "perpendicular to the bc plane": 2.78}, "birefringence_at_long_wavelengths": 0.097, "birefringence_at_589_nm": 0.118, "abbe_number": null, "onset_of_direct_absorption_at_1_per_μm_eV": 2.68, "onset_above_band_gap_eV": 0.25, "onset_of_direct_absorption_at_10_per_μm_eV": 3.48, "direct_absorption_at_589_nm_per_μm": 0, "efficiency_of_an_ideal_solar_cell_0.5_μm_thick_by_direct_absorption_percent": 9.6}, "ground_state": {"method": "r²SCAN+rVV10", "program": "dft", "energy_above_hull_meV_per_atom": 61, "magnetic_order": "none"}, "notes_on_the_results": {"notes": ["Every transition is moved up by 0.49 eV, which makes the least direct gap 2.43 eV, as in HSE06. That is also its band gap.", "The transition across r²SCAN+rVV10's least direct gap, at Γ, is allowed: its Kane energy 2|p|²/m is 2.68 eV, as a mean over polarisations.", "Some polarisation reaches 1 per μm at 2.47 eV, and at 2.93 eV all of them do, a spread of 0.47 eV. The first polarisation lies at 56° from c and the last at 16° from a, 86° apart.", "Up to 9 eV, the mean ε₂, smoothed, has a peak of 9.9 at 5.3 eV.", "The mean index rises by 0.1891 from 656 to 486 nm, for an Abbe number of 9.2, which doesn't count, since the crystal absorbs at or near those wavelengths.", "Sunlight (AM1.5G) offers 7.1 mA/cm² above the band gap of 2.43 eV, of which a film 500 nm thick on a mirror, with no reflection at its front, absorbs 4.9. With only the radiative loss of a perfect absorber with that gap, a film's efficiency would be 9.6%.", "Spin–orbit coupling, which is left out, narrows the least direct gap by 0.06 eV, and may move the onsets by as much."]}, "run_times": {"this_property": ["HSE06 single point with band energies (8 atoms, 48 k-points, bands at 2 k-points): 21 s on 16 vCPUs (AMD EPYC).", "r²SCAN+rVV10 single point with independent-particle optics, 2 runs (8 atoms, 80 k-points): 19 s (1 k-point for the optics, 15 empty bands) and 4.7 min (38 empty bands) on 4 vCPUs (AMD EPYC).", "Together these used 26 vCPU-minutes."]}}